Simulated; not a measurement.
{"material": "amorphous Zr₀.₈Y₀.₂O₁.₉ on Si", "family": "amorphous insulators on silicon, germanium and other cubic channels", "design": {"channel": "Si", "host": "Zr", "guest": "Y", "share": 0.2, "nitrogen": 0}, "what": "one cell of amorphous Zr₀.₈Y₀.₂O₁.₉", "formula": "Y6Zr24O57", "method": "Quenched from the melt with the learned potential PET-MAD, which also gave the vibrations, and relaxed with its cell in r²SCAN (our DFT code). The gap with vibrations is from one snapshot, so its difference from the gap at rest is noisy. A gap is at Γ. It passes over one filled level for every 20 anions, and up to as many empty ones that are spread over fewer than ten atoms. The optical permittivity is from r²SCAN in VASP.", "check_against_measurements": {"summary": "This method failed its check, against internal photoemission from one group on 12 channels and photoemission from seven groups on silicon. Between channels, a change in the insulator's conduction edge over the channel's valence edge was 0.68 eV off (root mean square), where 0.5 was allowed and predicting no change gives 0.70. A change of insulator was 0.69 eV off for electrons, against 0.64, and 0.87 for holes, against 0.92. Without silica, both were about twice as far off as predicting no change. Against internal photoemission, the conduction edges of insulators other than silica lay 0.5 eV too low on silicon, on average, and 0.5 eV too high on germanium. Barriers for holes were 0.7 eV too high on average, and Al₂O₃'s and HfO₂'s on silicon 0.9 to 2.3 eV too high. Nine of the alloy channels weren't compared, SiGe among them. The channel's gap, which the barrier for electrons subtracts, is unchecked, as are the density, the permittivity and the bonds.", "properties": {}}, "caveats": ["By our own rule, a cell is partly crystallised if its cations' strongest Bragg peak is over half a perfect crystal's. Glassy ones have 0.15 to 0.4 of it, and some lie between.", "The hybrid's gaps of these glasses can miss those of real films by about 2 eV either way. Silica's is 9.9 eV against a measured 8.9 (Afanas'ev and Stesmans, 2000)."], "quench_ps": 13.8, "partly_crystallised": false, "density_g_cm3": 5.529, "optical_permittivity_zz": 4.66, "gap_ev": {"r2scan": 4.05, "hse06": 5.121, "dielectric_dependent_pbe0": 5.554, "dielectric_dependent_pbe0_with_vibrations": 5.161}, "cations": {"Y": {"anions_around": 7.667, "median_bond_angstrom": 2.337}, "Zr": {"anions_around": 6.833, "median_bond_angstrom": 2.15}}, "largest_force_left_ev_angstrom": 0.05, "structure_from_learned_potential": {"lattice_angstrom": [[10.3, 0.0, 0.0], [0.0, 10.3, 0.0], [0.0, 0.0, 10.3]], "sites_fractional": [["O", 0.2699, 0.7419, 0.679], ["O", 0.3618, 0.9902, 0.6543], ["Zr", 0.6859, 0.6014, 0.8603], ["O", 0.6183, 0.3043, 0.1288], ["Zr", 0.2945, 0.2017, 0.8681], ["O", 0.8827, 0.8685, 0.0126], ["Zr", 0.713, 0.8167, 0.138], ["O", 0.155, 0.7429, 0.9218], ["O", 0.3416, 0.5007, 0.555], ["Zr", 0.7813, 0.9612, 0.4328], ["O", 0.9191, 0.1064, 0.1885], ["O", 0.6471, 0.9693, 0.2591], ["Zr", 0.139, 0.3815, 0.5867], ["O", 0.8508, 0.3315, 0.2791], ["Y", 0.504, 0.8185, 0.6937], ["O", 0.4839, 0.6077, 0.7702], ["O", 0.8257, 0.6422, 0.1326], ["O", 0.6659, 0.49, 0.335], ["O", 0.6533, 0.7848, 0.9532], ["O", 0.389, 0.4129, 0.2471], ["O", 0.8253, 0.9655, 0.623], ["O", 0.3344, 0.6124, 0.0557], ["O", 0.5707, 0.7306, 0.2517], ["O", 0.9829, 0.0361, 0.4459], ["O", 0.1464, 0.318, 0.2143], ["Y", 0.5606, 0.1202, 0.5899], ["Zr", 0.2885, 0.6145, 0.8454], ["Zr", 0.766, 0.3673, 0.4824], ["Zr", 0.4657, 0.408, 0.6993], ["O", 0.1247, 0.5349, 0.7361], ["O", 0.7256, 0.1484, 0.4077], ["O", 0.2828, 0.2905, 0.687], ["Y", 0.3277, 0.1832, 0.2379], ["O", 0.1626, 0.0604, 0.2897], ["O", 0.8848, 0.0948, 0.8387], ["O", 0.4645, 0.7122, 0.4949], ["Zr", 0.9326, 0.1341, 0.6434], ["Zr", 0.2368, 0.6747, 0.4936], ["Zr", 0.1859, 0.8975, 0.7711], ["O", 0.3774, 0.817, 0.8812], ["Zr", 0.7834, 0.9106, 0.8293], ["Y", 0.0168, 0.0572, 0.0087], ["O", 0.2635, 0.87, 0.4173], ["O", 0.8671, 0.8474, 0.2948], ["O", 0.2263, 0.0155, 0.9274], ["O", 0.3233, 0.6384, 0.315], ["O", 0.8318, 0.5164, 0.5693], ["O", 0.3881, 0.2327, 0.0389], ["Y", 0.9394, 0.6722, 0.6621], ["O", 0.6407, 0.4202, 0.8034], ["O", 0.5983, 0.9193, 0.5059], ["Zr", 0.023, 0.2139, 0.3251], ["O", 0.0789, 0.6817, 0.2328], ["O", 0.0847, 0.5175, 0.0425], ["Zr", 0.4517, 0.4264, 0.0594], ["O", 0.3486, 0.4233, 0.884], ["O", 0.5573, 0.3691, 0.5257], ["O", 0.1123, 0.8824, 0.1186], ["O", 0.124, 0.063, 0.6711], ["O", 0.7496, 0.2294, 0.6483], ["O", 0.3904, 0.9448, 0.1793], ["O", 0.8892, 0.5903, 0.8719], ["O", 0.1277, 0.5077, 0.4256], ["Zr", 0.3029, 0.8274, 0.0574], ["O", 0.8419, 0.3486, 0.996], ["Zr", 0.245, 0.0561, 0.5059], ["O", 0.6104, 0.5364, 0.0388], ["Zr", 0.4737, 0.871, 0.352], ["O", 0.199, 0.2399, 0.4514], ["Zr", 0.0013, 0.4067, 0.8981], ["O", 0.0549, 0.7606, 0.4971], ["O", 0.9939, 0.8538, 0.7758], ["O", 0.4213, 0.0913, 0.4128], ["O", 0.12, 0.2494, 0.9468], ["Zr", 0.1867, 0.5136, 0.2275], ["Zr", 0.0011, 0.7086, 0.0491], ["Zr", 0.7242, 0.1481, 0.1915], ["Zr", 0.0638, 0.876, 0.321], ["O", 0.0067, 0.3123, 0.7271], ["Y", 0.6935, 0.2156, 0.8683], ["O", 0.6208, 0.9987, 0.7693], ["O", 0.4915, 0.2218, 0.7783], ["O", 0.9609, 0.2864, 0.4998], ["O", 0.7088, 0.0583, 0.0244], ["Zr", 0.4851, 0.5391, 0.3945], ["O", 0.73, 0.7408, 0.72], ["Zr", 0.7588, 0.4588, 0.158]]}, "structure_after_r2scan": {"lattice_angstrom": [[10.234, -0.097, 0.163], [-0.097, 10.36, 0.127], [0.163, 0.127, 10.3]], "sites_fractional": [["O", 0.2639, 0.74, 0.6767], ["O", 0.3585, 0.9853, 0.6471], ["Zr", 0.6743, 0.6025, 0.8644], ["O", 0.6159, 0.3029, 0.1384], ["Zr", 0.2915, 0.2019, 0.8724], ["O", 0.8823, 0.867, 0.0125], ["Zr", 0.7152, 0.8146, 0.1417], ["O", 0.1491, 0.7439, 0.9204], ["O", 0.335, 0.5012, 0.5585], ["Zr", 0.7845, 0.962, 0.4311], ["O", 0.9222, 0.107, 0.1931], ["O", 0.6537, 0.9662, 0.2622], ["Zr", 0.1416, 0.3826, 0.5836], ["O", 0.8596, 0.3337, 0.2774], ["Y", 0.5028, 0.8165, 0.6889], ["O", 0.482, 0.6053, 0.767], ["O", 0.8288, 0.6445, 0.1439], ["O", 0.6745, 0.4864, 0.333], ["O", 0.6559, 0.781, 0.9567], ["O", 0.3981, 0.4263, 0.2389], ["O", 0.822, 0.9696, 0.6211], ["O", 0.3298, 0.6108, 0.0494], ["O", 0.5817, 0.7227, 0.2706], ["O", 0.9903, 0.0371, 0.4441], ["O", 0.1563, 0.3262, 0.213], ["Y", 0.5627, 0.1179, 0.5896], ["Zr", 0.2806, 0.614, 0.8427], ["Zr", 0.7686, 0.3685, 0.4805], ["Zr", 0.4563, 0.4047, 0.6977], ["O", 0.1166, 0.5333, 0.7405], ["O", 0.7273, 0.1487, 0.4093], ["O", 0.2788, 0.2907, 0.6895], ["Y", 0.3401, 0.2061, 0.2447], ["O", 0.1754, 0.0681, 0.2854], ["O", 0.8817, 0.0901, 0.8365], ["O", 0.459, 0.7146, 0.4954], ["Zr", 0.9318, 0.1355, 0.6429], ["Zr", 0.2374, 0.674, 0.4899], ["Zr", 0.1845, 0.8967, 0.7666], ["O", 0.3761, 0.8149, 0.8746], ["Zr", 0.7829, 0.9067, 0.8266], ["Y", 0.0099, 0.0576, 0.0073], ["O", 0.2635, 0.873, 0.4145], ["O", 0.8734, 0.848, 0.2964], ["O", 0.2242, 0.0135, 0.9215], ["O", 0.3306, 0.6482, 0.3097], ["O", 0.8285, 0.5132, 0.5726], ["O", 0.3916, 0.233, 0.0366], ["Y", 0.9359, 0.6685, 0.6629], ["O", 0.5988, 0.4119, 0.857], ["O", 0.5991, 0.9189, 0.5071], ["Zr", 0.0288, 0.2167, 0.3214], ["O", 0.0956, 0.6892, 0.2309], ["O", 0.0715, 0.5196, 0.0464], ["Zr", 0.4627, 0.4269, 0.0396], ["O", 0.3339, 0.4226, 0.8829], ["O", 0.5599, 0.372, 0.5315], ["O", 0.1102, 0.8909, 0.1177], ["O", 0.1213, 0.062, 0.668], ["O", 0.7472, 0.2336, 0.6526], ["O", 0.4076, 0.9209, 0.1712], ["O", 0.87, 0.5722, 0.8679], ["O", 0.1324, 0.5087, 0.4212], ["Zr", 0.3011, 0.828, 0.0518], ["O", 0.8395, 0.3343, 0.9984], ["Zr", 0.2446, 0.0573, 0.5011], ["O", 0.6148, 0.5485, 0.0562], ["Zr", 0.4737, 0.8727, 0.3533], ["O", 0.2062, 0.2432, 0.4501], ["Zr", 0.9997, 0.4049, 0.8973], ["O", 0.0545, 0.7575, 0.4941], ["O", 0.9886, 0.8488, 0.7703], ["O", 0.427, 0.0899, 0.407], ["O", 0.1138, 0.2468, 0.9501], ["Zr", 0.198, 0.5205, 0.2194], ["Zr", 0.0022, 0.7126, 0.0601], ["Zr", 0.7268, 0.151, 0.1926], ["Zr", 0.0701, 0.882, 0.3201], ["O", 0.0062, 0.3099, 0.7273], ["Y", 0.6834, 0.206, 0.8703], ["O", 0.6186, 0.9961, 0.7727], ["O", 0.4848, 0.2156, 0.771], ["O", 0.9644, 0.2871, 0.4973], ["O", 0.709, 0.0588, 0.0304], ["Zr", 0.4948, 0.5527, 0.3811], ["O", 0.7269, 0.7401, 0.7195], ["Zr", 0.7657, 0.4564, 0.1549]]}, "run_times": ["r²SCAN and HSE06 on the channel's crystal in our DFT code (8 atoms): 26 s on 16 vCPUs (Intel Xeon).", "melt, quench and vibrations of the glass with PET-MAD, 6 runs (87 atoms): 726 to 2,023 s each on 4 vCPUs (AMD EPYC, Intel Xeon).", "r²SCAN relaxation of the glass in our DFT code, 6 runs (87 atoms): 100 to 357 s each on 16 vCPUs (AMD EPYC, Intel Xeon).", "levels of the glass in our DFT code, once with HSE06 and twice with dielectric-dependent PBE0, 6 runs (87 atoms): 132 to 382 s each on 16 vCPUs (AMD EPYC).", "melt and quench of the insulator on the channel with PET-MAD, 10 runs (220 atoms): 819 to 1,612 s each on 16 vCPUs (AMD EPYC, Intel Xeon).", "r²SCAN relaxation of the stack in our DFT code, 10 runs (220 atoms): 90 to 190 s each on 16 vCPUs (AMD EPYC, Intel Xeon)."]}